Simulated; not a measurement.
{"property": "capture of carriers at a defect's level", "host": "diamond", "formula": "C", "space_group": "Fd-3m", "defect": "Be on a site of C", "symbol": "Be_C", "level": "(0/-1)", "series": ["Capture at the levels of Be_C in diamond", "Capture at the (0/-1) level of Be_C in diamond, alone and with a neighbouring defect", "Capture at the (0/-1) level of defects on a site of C in diamond", "Capture at the (0/-1) level of Be on a group-IV site, in several hosts"], "method": "Every value is calculated by DFT, and not measured, in our plane-wave PAW DFT code. Each is under its method's name: the screened hybrid HSE06; DD-r²SCAN, which is r²SCAN with a share of 1/ε∞ = 0.173 of unscreened exact exchange; the middle-range hybrid HISS; or plain r²SCAN, whose gap is too narrow. The cell has 216 sites, on r²SCAN's lattice, with a shifted 2×2×2 k-mesh and smooth cutoffs centred on 390 eV (HSE06, DD-r²SCAN, HISS and r²SCAN). Each charge's start came from a search of many sites, shapes and spins in r²SCAN and HSE06, on an earlier build. HSE06 relaxed those starts. To find two states that a downhill path joins, one charge's structure is then given the other charge and relaxed. Each method relaxed both states at those spins, and followed each along the line through the minima, with closed shells kept unpolarised. Lower electronic states were searched for at both minima's structures, and not at the other points. The points take a looser SCF tolerance than the default, which moved a test's energy by under 0.2 meV. Where the carrier leaves its orbital on the defect, the difference of the two curves is extended as a straight line. Levels have Kumagai and Oba's correction (Phys. Rev. B 89, 195205), and count from that method's own band edges. Cross-sections follow Alkauskas, Yan and Van de Walle (Phys. Rev. B 90, 075202), on each method's anharmonic curves. All take HSE06's electron–phonon coupling with the bands within 26 meV of the edge, uncorrected for the cell's charge, and a point charge's Sommerfeld factor at HSE06's harmonic mean mass. That analysis is by our own code. There is no spin–orbit coupling, dispersion term, vibrational entropy or narrowing of the gap by vibrations.", "lab_check": {"result": "This kind missed most of the marks that were set before it was compared with measurements. Only its levels passed. The figures are HSE06's, mostly for Si, Ge and GaN, and no gate oxide or silicon nitride was checked.", "levels": "Passed in HSE06 and DD-r²SCAN, and missed in the other two. 55 of 57 were found, and missed by 0.13 eV on average (10% of the gap), and by up to 0.67. DD-r²SCAN's missed by 0.13, HISS's by 0.18 and r²SCAN's by 0.28. Differences within a host missed by 0.14 eV, which is 90% of their mean size, though those over 0.2 eV had the right sign in 93% of pairs. The only three in oxides (Ga₂O₃ and ZnO) were all about 0.4 eV too shallow (34 to 71% of their depth). HSE06's gaps of GaN and AlN are 8% too narrow, and the other hybrids' 5 to 16% too wide. Oxides' gaps may be further off.", "relaxation_energies": "Missed. 20 were too large by 0.17 eV on average (53% of the measured mean), as an offset and not a factor, and the other hybrids' were larger still. In GaN about 0.07 eV of that comes from how the measured ones are defined. Changes within a host were good to 28%, and those over 0.1 eV had the right sign in 96% of pairs. Ten phonon energies were 37% too low, largely as they leave out the ions beyond the cell.", "light": "Missed. All 16 energies were too low, by 0.45 eV on average (17%; DD-r²SCAN's missed by 12% and HISS's by 11%) and by up to 1.3 in ZnO, though changes over 0.2 eV within a host all had the right sign. Ten widths in GaN were within 11% on average, but their order was unreliable.", "cross_sections": "Missed badly. 30 of 44 got a value. The 16 that release under three times their relaxation energy were off by a median factor of 10, and by up to 10⁵. The other 14 were off by a median factor of about 6,000, and by up to 10¹⁰ or more, nearly all too low, as were all 7 at attractive centres.", "barriers": "Missed. The cross-sections' own had a value for only 11, which missed by 0.02 eV on average, or as much as their size. Of the 16 classical barriers on the curves, 8 were under 0.1 eV, and the rest were 0.12 to 2.3 eV. So a high barrier or a small cross-section here doesn't show that the real capture is slow."}, "known_error": "A random sample, of 69 levels of 25 defects, was repeated in HSE06 in a cell about twice as large, at one k-point. In gaps over 2 eV the levels moved by 0.3% of the gap on average, the relaxation energies by 1.5% of their mean and the barriers by 5% of theirs. In narrower gaps those were 1.3%, 7% and 27%, the last mostly in a few cases. Cross-sections typically moved under twofold, but at worst by over 10⁵ (in Ge). By the later, fuller set of those repeats, about one in nine distances between the minima, and one in seven Huang–Rhys factors, moved by 10% or more. Searching 26 crossings in all coordinates changed their barriers by about 20% of their mean, and lowered 5 by over 0.1 eV. In a small cell, VASP's HSE06 repeated 172 sums of the two relaxation energies to 0.3% of their mean in the wider gaps, and to 0.5% in the narrower. In one more it ended in another electronic state, and was 55% higher. A barrier that rests on an extended curve is rough. Searching 61 defects again, with three times the random moves, found a lower state at 7 of their 183 stable charges (4%).", "definitions": "Q is the mass-weighted distance along the straight line from the higher charge's minimum (x = 0) to the lower's (x = 1). A charge's relaxation energy is its energy at the other's structure above its own minimum. Its phonon energy is from the cell's curvature along Q about that minimum, and its Huang–Rhys factor counts the phonons in its relaxation. A barrier on the curves is the least classical energy at which the two states meet, with the carrier at its band's edge. Tunnelling or a crossing off the line can make a real activation energy far lower, and a repulsive centre's field adds to it. Marcus's is (released − λ)²/4λ, for the mean relaxation energy λ, where the two are within twofold. A capture is inverted if it releases more than the final charge's relaxation energy. Light's energies are vertical ones, between the level and that band's edge. They're given where they lie in the gap and both charges keep the carrier on the defect, and don't show that it glows. A width is at half height, for a Gaussian. It takes one vibration along the line for all those in the cell, and so is narrower than they would give wherever soft and stiff ones both take part. A cross-section is for direct capture by many phonons alone, into one final structure, and is the coefficient over √(3kT/m), with the density-of-states mass. It leaves out capture through excited or hydrogen-like states, other vibrations, Auger capture and light, so a real one can be far larger. The carrier is taken to be in its band, though many oxides trap holes by themselves. A host's atom between the sites, with an empty site beside it, has sometimes just swung aside by about 1 Å, with its bonds whole. A small v is a vacancy.", "notes_with_values_in_HSE06_unless_they_name_another_method": ["Some of these results are doubtful; see the notes after them."], "band_gap_eV": {"HSE06": 5.29, "DD-r²SCAN": 5.59, "HISS": 6.02, "r²SCAN": 4.36}, "level_above_valence_band_eV": {"HSE06": 1.05, "DD-r²SCAN": 1.17, "HISS": 1.25, "r²SCAN": 0.73}, "distance_between_the_minima_u½Å": {"HSE06": 0.43, "DD-r²SCAN": 0.44, "HISS": 0.52, "r²SCAN": 0.4}, "longest_move_of_an_atom_Å": {"HSE06": 0.09, "DD-r²SCAN": 0.09, "HISS": 0.11, "r²SCAN": 0.08}, "states": [{"charge": 0, "net_spin_μB": 2, "structure_in_HSE06": "One Be lies on a 4-fold site of C, with 4 C at 1.62 to 1.75 Å.", "relaxation_energy_eV": {"HSE06": 0.26, "DD-r²SCAN": 0.28, "HISS": 0.32, "r²SCAN": 0.15}, "phonon_energy_meV": {"HSE06": 105, "DD-r²SCAN": 106, "HISS": 92, "r²SCAN": 101}, "Huang_Rhys_factor": {"HSE06": 2.5, "DD-r²SCAN": 2.6, "HISS": 3.5, "r²SCAN": 1.5}}, {"charge": -1, "net_spin_μB": 1, "structure_in_HSE06": "One Be lies on a 4-fold site of C, with 4 C at 1.63 to 1.80 Å.", "relaxation_energy_eV": {"HSE06": 0.23, "DD-r²SCAN": 0.26, "HISS": 0.4, "r²SCAN": 0.16}, "phonon_energy_meV": {"HSE06": 120, "DD-r²SCAN": 123, "HISS": 119, "r²SCAN": 115}, "Huang_Rhys_factor": {"HSE06": 1.9, "DD-r²SCAN": 2.1, "HISS": 3.4, "r²SCAN": 1.4}}], "electron_capture": {"reaction": "Be_C(0) + e⁻ → Be_C(-1)", "centre": "neutral", "energy_released_eV": {"HSE06": 4.24, "DD-r²SCAN": 4.41, "HISS": 4.77, "r²SCAN": 3.63}, "barrier_rests_on_an_extended_curve_in": "HSE06, DD-r²SCAN, HISS and r²SCAN", "barrier_on_the_curves_eV": {"HSE06": "over 2.5", "DD-r²SCAN": "over 2.5", "HISS": "over 2.5", "r²SCAN": "over 2.5"}, "Marcus's_barrier_eV": {"HSE06": "over 2.5", "DD-r²SCAN": "over 2.5", "HISS": "over 2.5", "r²SCAN": "over 2.5"}, "emitted_light_eV": {"HSE06": 4.01, "DD-r²SCAN": 4.16, "HISS": 4.37, "r²SCAN": 3.47}, "its_width_at_0_K_eV": {"HISS": 0.5}, "absorbed_light_that_frees_the_carrier_eV": {"HSE06": 4.5, "DD-r²SCAN": 4.69, "HISS": 5.09, "r²SCAN": 3.78}, "doubts_on_the_cross_section": "In HSE06 the capture releases over three times its relaxation energy, where one vibration gives far too little, and other routes usually take over. The coupling is that of one of several orbitals of nearly the same energy, so the carrier's own may differ.", "direct_multiphonon_cross_section_at_300_K_cm²": {"HSE06": "under 1e-24", "DD-r²SCAN": "under 1e-24", "HISS": "under 1e-24", "r²SCAN": "under 1e-24"}, "in_HSE06": {"coupling_eV_per_u½Å": 0.024, "coupling_taken_at": "Be_C(-1)", "Sommerfeld_factor_at_300_K": 1.0}}, "hole_capture": {"reaction": "Be_C(-1) + h⁺ → Be_C(0)", "centre": "attractive", "energy_released_eV": {"HSE06": 1.05, "DD-r²SCAN": 1.17, "HISS": 1.25, "r²SCAN": 0.73}, "barrier_rests_on_an_extended_curve_in": "HSE06, DD-r²SCAN and HISS", "barrier_on_the_curves_eV": {"HISS": "0.8 to 1.3, by where the extension begins", "r²SCAN": "not found, as the level stops moving"}, "Marcus's_barrier_eV": {"HSE06": 0.66, "DD-r²SCAN": 0.77, "HISS": 0.54, "r²SCAN": 0.52}, "emitted_light_eV": {"HSE06": 0.79, "DD-r²SCAN": 0.9, "HISS": 0.93, "r²SCAN": 0.58}, "its_width_at_0_K_eV": {"HSE06": 0.39, "DD-r²SCAN": 0.4, "HISS": 0.34, "r²SCAN": 0.14}, "absorbed_light_that_frees_the_carrier_eV": {"HSE06": 1.28, "DD-r²SCAN": 1.43, "HISS": 1.65, "r²SCAN": 0.89}, "doubts_on_the_cross_section": "In HSE06 the capture releases over three times its relaxation energy, where one vibration gives far too little, and other routes usually take over. The coupling is that of one of several orbitals of nearly the same energy, so the carrier's own may differ. An attractive centre often captures much faster through its hydrogen-like states.", "direct_multiphonon_cross_section_at_300_K_cm²": {"HSE06": 1.2e-15, "DD-r²SCAN": 4.6e-16}, "its_range_among_the_hybrids_in_decades": 0.4, "in_HSE06": {"coupling_eV_per_u½Å": 0.3, "coupling_taken_at": "Be_C(-1)", "Sommerfeld_factor_at_300_K": 16.0, "coefficient_at_300_K_cm³_per_s": 1.7e-08, "cross_section_cm²": {"150 K": 2.2e-15, "450 K": 9e-16}, "its_activation_energy_near_300_K_eV": -0.02}}, "agreement_between_methods": {"the_level_lies": {"in the gap's lower half": "HSE06, DD-r²SCAN, HISS and r²SCAN"}, "the_lower_barrier_on_the_curves_is": {"the hole's": "HSE06 and DD-r²SCAN"}, "the_electron's_capture_is": {"inverted": "HSE06, DD-r²SCAN, HISS and r²SCAN"}, "the_hole's_capture_is": {"inverted": "HSE06, DD-r²SCAN, HISS and r²SCAN"}, "range_of_λ_among_the_hybrids_as_percent_of_its_mean": 39}, "atoms_in_HSE06": {"orbital_that_takes_the_carrier": "By Löwdin's projections at x = 0.5 and one k-point, which can make like atoms differ, it has 33% on C4 (mostly p), 12% on C2 (mostly p) and 8% on C1 (mostly p), and 8% on the half of the atoms that is furthest from the defect.", "bonds_and_near_distances_that_change_most_Å_from_0_to_-1": ["C4–Be1 1.753 → 1.627", "C3–Be1 1.753 → 1.799", "C7–C9 1.554 → 1.530", "C8–C10 1.554 → 1.530", "C6–C4 1.504 → 1.526", "C1–C5 1.523 → 1.503"], "columns": "atom | place at x = 0, in Å from the defect's middle | move to x = 1, in Å | moments at x = 0 and 1, in μB", "nearest_atoms": ["Be1 | 0.00 0.00 0.00 | -0.02 -0.06 -0.06 | 0.16 0.08", "C1 | 0.85 -0.98 0.98 | 0.01 0.03 0.00 | 0.12 0.04", "C2 | 0.85 0.98 -0.98 | 0.01 0.00 0.03 | 0.12 0.04", "C3 | -1.07 0.98 0.98 | 0.01 0.00 0.00 | 0.34 0.37", "C4 | -1.07 -0.98 -0.98 | 0.01 0.04 0.04 | 0.34 0.04", "C5 | 1.70 -0.01 1.79 | 0.01 0.00 0.01 | 0.03 0.00", "C6 | -0.08 -1.78 -1.79 | -0.02 0.00 0.00 | 0.04 0.02", "C7 | -1.87 -1.79 0.00 | -0.02 -0.01 -0.02 | 0.03 0.00", "C8 | -1.87 0.00 -1.79 | -0.02 -0.02 -0.01 | 0.03 0.00", "C9 | -2.77 -2.68 -0.89 | -0.01 0.00 0.01 | 0.03 0.00", "C10 | -2.77 -0.89 -2.69 | -0.01 0.01 0.00 | 0.03 0.00"]}, "curves_in_HSE06": {"columns": "x | Q in u½Å | the cell's energy in eV above its own minimum, of Be_C(0) | of Be_C(-1). Brackets mark a point that the curve leaves out, as one charge's electrons are changing their state there or before it, and a dash one that wasn't obtained.", "points": ["-3.60 | -1.56 | 2.575 | –", "-2.55 | -1.11 | 1.376 | –", "-1.61 | -0.70 | 0.579 | (0.673)", "-0.74 | -0.32 | 0.130 | (0.331)", "0.00 | 0.00 | 0.000 | (0.230)", "0.25 | 0.11 | 0.016 | 0.154", "0.50 | 0.22 | 0.064 | 0.074", "0.75 | 0.33 | 0.146 | 0.020", "1.00 | 0.43 | 0.263 | 0.000", "1.68 | 0.73 | (0.355) | 0.162", "2.28 | 0.99 | – | 0.625", "2.87 | 1.25 | – | 1.424", "3.47 | 1.50 | – | 2.627"]}, "host_crystal": {"primitive_cell_Å": ["0.0000 1.7799 -1.7799", "-1.7799 -1.7799 0.0000", "0.0000 1.7799 1.7799"], "supercell_matrix": [[-3, 0, 3], [-3, 0, -3], [-3, -6, -3]], "nearest_image_Å": 10.7, "means_over_directions_in_r²SCAN": {"optical_permittivity": 5.78, "static_permittivity": 5.78}, "masses_of_one_band_and_valley_in_HSE06": {"electron": {"density_of_states": 0.48, "harmonic_mean": 0.37}, "hole": {"density_of_states": 0.61, "harmonic_mean": 0.33}}}, "notes_on_the_results": {"notes_with_values_in_HSE06_unless_they_name_another_method": ["In the search for starts Be_C(0) had another spin within 0.1 eV, so its spin is undecided.", "In HSE06 and DD-r²SCAN the carrier changes its orbital on the defect between the minima. The curves keep to one orbital, so barriers beyond that change are less sure.", "In r²SCAN the level stops moving along the line before it reaches the valence band. An excited state, which an extended curve may follow, or other motions could still take it there, so this doesn't show that holes are captured slowly.", "In r²SCAN the curves leave out one or more points at or between the minima, from where the energy or slope breaks from their trend, so barriers beyond that are less sure."]}, "run_times": ["HSE06 relaxation and search for lower electronic states in our DFT code, 3 runs (216 atoms): 25 to 64 s each on one H200.", "HSE06 in our DFT code: both charges' relaxations, the points of both curves, and the searches for lower electronic states (216 atoms): 217 s on one H200.", "HSE06 relaxation of the perfect supercell, and band edges in the primitive cell, in our DFT code (216 atoms): 9 s on one H200.", "HSE06 electron–phonon couplings with the band edges in our DFT code (216 atoms): 119 s on one H200.", "DD-r²SCAN in our DFT code: both charges' relaxations, the points of both curves, and the searches for lower electronic states (216 atoms): 229 s on one H200.", "DD-r²SCAN relaxation of the perfect supercell, and band edges in the primitive cell, in our DFT code (216 atoms): 15 s on one H200.", "HISS in our DFT code: both charges' relaxations, the points of both curves, and the searches for lower electronic states (216 atoms): 283 s on one H200.", "HISS relaxation of the perfect supercell, and band edges in the primitive cell, in our DFT code (216 atoms): 27 s on one H200.", "r²SCAN in our DFT code: both charges' relaxations, the points of both curves, and the searches for lower electronic states (216 atoms): 680 s on 32 vCPUs (AMD EPYC).", "r²SCAN relaxation of the perfect supercell, and band edges in the primitive cell, in our DFT code (216 atoms): 27 s on 32 vCPUs (Intel Xeon)."]}